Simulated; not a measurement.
{"formula": "Cr3FeIr12", "space_group": "P4/mmm", "property": "orbital make-up of the electronic states", "method": {"name": "r²SCAN, with Löwdin's projections of the states", "program": "our DFT code", "known_error": "In our tests on 61 crystals, our DFT code and VASP agreed within 0.05 eV on a centre and 1 point on a share nine times in ten, but another choice of orbitals often changes a share by 10 to 60% of itself, and typically moves a centre by 0.1 eV, or by 0.3 for an early metal's d and 0.7 for a metal's p."}, "notes": ["Our DFT code projects the states on free atoms' orbitals, made orthogonal by Löwdin's method, and our own script averages over energy, so counts and shares are approximate.", "A shell's centre is the mean energy of the middle 80% of its filled states, over all its element's atoms, and its marks are the means around their 10% and 90% points. Its count includes its share of the bonds, so a formally empty shell has one too.", "Energies are from the Fermi level, and states are counted down to −12 eV, or −17 for Cr 3d. A shell may have gaps between its marks, so its centre is a mean and needn't be a level. Weight in a distant band can pull a mark far out, and the centre too.", "Densities of states are of both spins, and are converged to about 5%, except beside narrow peaks and in dips. Those at the Fermi level are averaged over about 0.1 eV, so beside a steep edge they take in its tail.", "The rest of the states lies in shells that aren't named, such as most elements' outer s, or in no orbital, as between the atoms. Most metals' empty p shells aren't projected on, so their neighbours' counts and shares take in part of that weight.", "These states are calculated without spin–orbit coupling, which would split Ir 5d.", "The remaining notes are on the crystal's structure and ground state.", "r²SCAN puts the magnetic metals Cr, Fe and Co too low in energy beside many of their compounds, so one that has been made can seem unstable, most of all where that element is among its competing phases.", "r²SCAN can give a metal moments that are too large, or that the real one lacks, and can choose the wrong order."], "structure": {"cell": {"a": 3.807, "c": 15.231}, "sites": [["Cr", "1a", 0, 0, 0], ["Cr", "2g", 0, 0, 0.2495], ["Fe", "1b", 0, 0, 0.5], ["Ir", "1c", 0.5, 0.5, 0], ["Ir", "1d", 0.5, 0.5, 0.5], ["Ir", "2h", 0.5, 0.5, 0.2499], ["Ir", "4i", 0, 0.5, 0.1251], ["Ir", "4i", 0, 0.5, 0.374]], "relaxed_in": "r²SCAN", "starting_structure": "a calculated one from the Alexandria database"}, "values": {"filled_shells": {"Cr 3d": {"electrons_per_atom": 5.0, "centre_eV": -2.48, "lower_mark_eV": -5.8, "upper_mark_eV": -0.6}, "Fe 3d": {"electrons_per_atom": 6.5, "centre_eV": -3.56, "lower_mark_eV": -5.9, "upper_mark_eV": -1.0}, "Ir 5d": {"electrons_per_atom": 7.9, "centre_eV": -3.68, "lower_mark_eV": -6.4, "upper_mark_eV": -0.9}}, "states_at_the_fermi_level_per_eV_per_atom": 0.81, "mean_states_per_eV_per_atom_in_ranges_from_the_fermi_level": {"−1.5 to 0 eV": 1.05, "−0.3 to 0 eV": 0.76, "0 to 0.3 eV": 0.73, "0 to 1.5 eV": 0.82}, "shares_at_the_fermi_level_percent": {"Ir 5d": 67, "Cr 3d": 19, "Fe 3d": 5, "the rest": 9}, "states_at_the_fermi_level_per_eV_per_atom_of_its_element": {"Cr 3d": 0.81, "Fe 3d": 0.62, "Ir 5d": 0.72}}, "ground_state": {"method": "r²SCAN", "program": "our DFT code", "energy_above_hull_meV_per_atom": 13, "magnetic_order": "ferrimagnetic"}, "notes_on_the_results": {"notes": ["Within 1.5 eV of the Fermi level the density of states, per eV and atom and averaged over about 0.1 eV, is highest (1.40) at −1.20 eV. Within 1.5 eV of the Fermi level it is lowest (0.66) at +0.30 eV."]}, "run_times": {"this_property": ["Our DFT code, r²SCAN single point with density of states (16 atoms, 243 k-points, 1,445-point k-mesh for the density of states, spin-polarised): 1.9 min on 16 vCPUs (Intel Xeon)."]}}